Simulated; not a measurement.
{"formula": "NiIr3", "space_group": "I4/mmm", "property": "optical response and colour of a metal", "method": {"name": "r²SCAN", "program": "dft", "known_error": "In our tests on 21 metals, its reflectance near 633 nm missed the measured one by 4 percentage points in the median, but by 19 to 28 in copper, TiN and AuAl₂, and in an earlier test by 38 in VN."}, "notes": ["The spectrum is that of independent particles, without local fields or spin–orbit coupling. The free electrons' damping isn't calculated, but taken as 0.1 eV. The transitions between bands are smeared by 0.1 eV, and their lifetimes, which would smooth peaks and dips, are left out.", "A reflectance is a flat surface's at normal incidence, and the colour is that of its mirror reflection in daylight. They and ε are means over polarisations. The film is free-standing and has that mean ε, and the sunlight is AM1.5G. The sphere is far smaller than the wavelength, and a value for a range is a mean over photon energy.", "These are the figures of the magnetic order that is given, and can change much with that order. The plasma energy and colour can be far off if the moments are false.", "The lowest plasmon is taken as the first energy at which ε₁ rises through zero with an ε₂ under 2, or under 5 if that zero is sharp.", "The remaining notes are on the crystal's structure and ground state.", "r²SCAN can give a metal moments that are too large, or that the real one lacks, and can choose the wrong order."], "values": {"unscreened_plasma_energy_of_free_electrons_eV": 6.49, "least_unscreened_plasma_energy_over_polarisations_eV": 4.76, "polarisation_of_plasmon_and_onset": "across c", "lowest_plasmon_eV": null, "interband_onset_eV": null, "reflectance_percent": {"450 nm": 74, "550 nm": 73, "633 nm": 76, "650 nm": 76}, "permittivity_at_633_nm": {"ε1": -24, "ε2": 44}, "interband_ε2": {"0.5 eV": 117, "0.75 eV": 92, "1 eV": 75, "1.25 eV": 74, "1.5 eV": 60, "2 eV": 41, "3 eV": 18, "5 eV": 7.1}, "plasmonic_quality_−ε1/ε2_at_633_nm": 0.55, "colour_CIELAB": {"L*": 89, "a*": 1, "b*": 0, "C*": 1}, "sunlight_absorbed_by_an_opaque_piece_percent": 24, "daylight_through_a_10_nm_film_percent": 8, "width_of_hyperbolic_range_eV": 0.0, "absorption_of_a_small_sphere_in_water_um2_per_um3": {"400 to 700 nm": 7.0, "700 to 1350 nm": 1.9}, "mean_interband_ε2_from_800_to_2500_nm": 81}, "structure": {"cell": {"a": 3.769, "c": 7.561}, "sites": [["Ni", "2a", 0, 0, 0], ["Ir", "2b", 0, 0, 0.5], ["Ir", "4d", 0, 0.5, 0.25]], "relaxed_in": "r²SCAN", "starting_structure": "a calculated one from the Materials Project"}, "ground_state": {"method": "r²SCAN", "program": "dft", "energy_above_hull_meV_per_atom": 18, "magnetic_order": "ferromagnetic"}, "notes_on_the_results": {"notes": ["The free electrons' plasma energy is 6.49 eV (7.2 across c and 4.8 along c). The plasmon is given for light polarised across c, where the crystal conducts best. That polarisation's ε₁ first rises through zero at 8.09 eV, but with an ε₂ of 3.8 that is too damped to count as a plasmon. With such a loss a zero counts only if its width is under a fifth of its energy, and this one's width is 5.10 eV. That polarisation has no plasmon up to 24 eV.", "For light polarised across c, the ε₂ of the transitions between bands is already over 1 at 0.3 eV, the lowest energy that is looked at, so no onset is given.", "The absorption of a small sphere of it in water has no strong, clear peak between 0.5 and 5 eV, but rises to 55 μm² per μm³ by 5 eV. The sphere's plasmon needs ε₁ near −3.5 and a small ε₂.", "From 0.88 eV to 1.44 eV, ε₁ is negative for one polarisation and positive for another. But to count as hyperbolic it has to be larger in size than ε₂ in both, and no such range is 0.05 eV wide. Within that stretch it comes nearest at 1.04 eV, where ε is −36 + 83i across c and 20 + 75i along c."]}, "run_times": {"this_property": ["r²SCAN single point with independent-particle optics (4 atoms, 4,800 k-points, 38 empty bands, spin-polarised): 14 min on 4 vCPUs (AMD EPYC)."]}}